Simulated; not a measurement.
{"formula": "Sr2In3Ge", "space_group": "Cm", "property": "electric field gradients and quadrupole couplings", "method": {"name": "r²SCAN", "program": "dft", "known_error": "In our tests on 74 crystals, 83 quadrupole couplings of various elements lay typically 10% from the measured ones, and within 25% four times in five, though small ones can be far off."}, "notes": ["The gradients are for atoms at rest. Vzz is the tensor's principal value of largest size. A coupling is the size of eQVzz/h, for the isotope's tabulated quadrupole moment Q (Stone, IAEA, INDC(NDS)-0833, 2021). A site's number counts its element's sites in the structure's order.", "Spin–orbit coupling is left out, which can move the gradients at and beside In. In our tests it moved some heavy elements' by next to nothing, and Bi's in Bi₂Se₃ by over half."], "caution": "Some of these results are doubtful; see the notes after them.", "structure": {"cell": {"a": 11.82, "b": 4.748, "c": 7.8, "beta": 128.42}, "sites": [["Sr", "2a", 0, 0, 0], ["Sr", "2a", 0.1263, 0, 0.6335], ["In", "2a", 0.3965, 0, 0.2245], ["In", "2a", 0.4024, 0, 0.6123], ["In", "2a", 0.7255, 0, 0.3856], ["Ge", "2a", 0.7166, 0, 0.0067]], "relaxed_in": "r²SCAN", "starting_structure": "a calculated one from the Alexandria database"}, "values": {"sites": {"Sr1": {"Vzz_1e21_V_per_m2": -1.69, "asymmetry": 0.8, "isotope": "87Sr", "quadrupole_coupling_size_MHz": 12.5, "highest_NQR_line_MHz": 1.97}, "Sr2": {"Vzz_1e21_V_per_m2": 1.19, "asymmetry": 0.18, "isotope": "87Sr", "quadrupole_coupling_size_MHz": 8.81, "highest_NQR_line_MHz": 1.46}, "In1": {"Vzz_1e21_V_per_m2": -6.94, "asymmetry": 0.46, "Vzz_axis": "at 73° to its shortest bond (to Ge)", "isotope": "115In", "quadrupole_coupling_size_MHz": 130, "highest_NQR_line_MHz": 21.2}, "In2": {"Vzz_1e21_V_per_m2": 8.55, "asymmetry": 0.03, "Vzz_axis": "towards a neighbouring Ge", "isotope": "115In", "quadrupole_coupling_size_MHz": 160, "highest_NQR_line_MHz": 26.6}, "In3": {"Vzz_1e21_V_per_m2": 8.27, "asymmetry": 0.65, "Vzz_axis": "at 40° to its shortest bond (to Ge)", "isotope": "115In", "quadrupole_coupling_size_MHz": 154, "highest_NQR_line_MHz": 24.8}, "Ge": {"Vzz_1e21_V_per_m2": 6.17, "asymmetry": 0.73, "isotope": "73Ge", "quadrupole_coupling_size_MHz": 29.2, "highest_NQR_line_MHz": 4.66}}}, "ground_state": {"method": "r²SCAN", "program": "dft", "energy_above_hull_meV_per_atom": 76, "magnetic_order": "none"}, "notes_on_the_results": {"notes": ["By Löwdin's projections, In1's p orbital along the axis of Vzz holds 0.71 electrons, and the two across it 0.63 each on average; In2's p orbital along the axis of Vzz holds 0.67 electrons, and the two across it 0.79 each on average; In3's p orbital along the axis of Vzz holds 0.60 electrons, and the two across it 0.71 each on average. These counts move charge from anions to cations, so they compare only between sites with like neighbours, and to about 0.03 electron. In our tests an imbalance of under 0.2 electron followed the gradient poorly.", "At Sr1, Sr2 and Ge, a coarser mesh of k-points may change the gradient by up to a quarter, or by 0.04 × 10²¹ V/m² where it is small.", "Where the asymmetry is near 1, Vzz's sign and axis say little."]}, "run_times": {"this_property": ["r²SCAN single point with electric field gradients, 2 runs (6 atoms): 9 s (1,120 k-points) and 36 s (2,376 k-points) on 16 vCPUs (AMD EPYC).", "r²SCAN single point (6 atoms, 576 k-points): 66 s on 4 vCPUs (AMD EPYC).", "Together these used 16 vCPU-minutes."]}}